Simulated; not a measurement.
{"formula": "MoFeIr6", "space_group": "P4/mmm", "property": "magnetocrystalline anisotropy and orbital moments", "method": {"name": "r²SCAN with spin–orbit coupling, in the projected form, by second variation, summed by tetrahedra", "program": "dft", "known_error": "On 20 ferromagnetic metals in our tests, given their measured structures and orders, it had the measured easy direction for 16 and the anisotropy constant within a factor of two for 10, but another order can reverse its sign. r²SCAN has no unique form for spins that can tilt. On 60 random magnets with small cells, in the DFT code but with smearing, older PAW data and coarser k-meshes, the spin–orbit part in its multicollinear form, which we trust less, differed from the projected form's by a median of 21%, and had the other sign for 6. In the projected form, second variation came within 10% of self-consistent runs for 56 of the 58 of those that had both."}, "notes": ["In the calculated order, spins are opposed in half of the Fe–Fe pairs at 3.84 Å and in all at 5.43 Å. The real crystal's pattern can be another.", "With so heavy an element, second variation can be a third off a self-consistent result.", "The anisotropy is for 0 K, and includes the dipolar energy. We haven't tested the orbital moments against measurements.", "An element's sites are numbered as they come in the structure.", "The remaining notes are on the crystal's structure and ground state.", "r²SCAN can give a metal moments that are too large, or that the real one lacks, and can choose the wrong order."], "structure": {"cell": {"a": 3.838, "c": 7.681}, "sites": [["Mo", "1a", 0, 0, 0], ["Fe", "1b", 0, 0, 0.5], ["Ir", "1c", 0.5, 0.5, 0], ["Ir", "1d", 0.5, 0.5, 0.5], ["Ir", "4i", 0, 0.5, 0.2479]], "relaxed_in": "r²SCAN", "starting_structure": "a calculated one from the Alexandria database"}, "values": {"anisotropy_constant_MJ_per_m3": 1.92, "anisotropy_energy_meV_per_magnetic_atom": 1.4, "easy_axis": "a", "hard_axis": "b", "direction_is_clear_of_the_k_point_error": true, "orbital_moments_μB": {"spins along a": {"Mo": 0.015, "Fe": 0.086, "Ir3": -0.002}, "spins along c": {"Mo": -0.011, "Fe": 0.091, "Ir3": 0.004}}}, "ground_state": {"method": "r²SCAN", "program": "dft", "energy_above_hull_meV_per_atom": 0, "magnetic_order": "antiferromagnetic"}, "notes_on_the_results": {"notes": ["Spin–orbit coupling is added to the collinear state by second variation. In r²SCAN the spin moments within atomic spheres are Mo ±0.08; Fe ±3.40; Ir3 ±0.09 and 0.00 μB.", "The easiest direction is a. Spins along c cost 1.36 meV per magnetic atom more, and along b, the hardest, 3.00. The barrier between the first two is K = 1.92 MJ/m³, to within about 0.16 from the k-points and how they are summed. The order has less symmetry than the crystal, and this is for the domain whose spins are reversed by the shortest step along b and kept by that along a.", "In meV per magnetic atom, the energy along c less that along a is made of +1.56 from spin–orbit coupling in second variation with smearing, −0.22 from removing the smearing and +0.02 from the dipolar fields between the atoms (without a sample's shape). Half the change in each element's spin–orbit energy is Mo +0.32, Fe −0.19, Ir +1.15. That splits what two elements cause together equally between them, and would add up to the first part if second order were exact.", "Orbital moments are means over a site's atoms, projected on orthogonalised (Löwdin) atomic orbitals, in second variation, and positive where parallel to the atom's spin.", "The dipolar part is summed over the spin density of the run without spin–orbit coupling. It leaves out each atom's field on itself, taking an atom to be all the points that lie nearest to it.", "In its projected form, r²SCAN sees the spin density only along the direction that is being tested, so a tilt of the spins away from that direction has no exchange field.", "The finest k-mesh has 6,750 points. The directions' energies are summed on it by tetrahedra, which have no smearing but converge more slowly with the k-mesh. The density, the spin and orbital moments and the elements' shares have a Gaussian smearing of 0.1 eV. The PAW data and the cutoff, of 627 eV, are the defaults of the DFT code."]}, "run_times": {"this_property": ["r²SCAN single point (16 atoms, 250 k-points, spin-polarised): 1.8 min on 8 vCPUs (Intel Xeon).", "NumPy and SciPy, dipolar sum over the spin density: 14 s on 8 vCPUs (Intel Xeon).", "r²SCAN single point with force-theorem magnetic anisotropy, continued from the converged state, 2 runs (16 atoms, 250 k-points, spin-polarised): 27 min (2,000-point k-mesh for the non-self-consistent bands) and 43 min (6,750-point k-mesh for the non-self-consistent bands) on 8 vCPUs (Intel Xeon).", "Together these used 9.7 vCPU-hours."]}}